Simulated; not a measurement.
{"formula": "BiRhF6", "space_group": "R-3", "property": "spin–orbit splittings at the band edges", "method": {"name": "r²SCAN with spin–orbit coupling", "program": "dft", "known_error": "In our tests on 11 semiconductors with no atom heavier than tellurium, r²SCAN's split-off energies were typically 5% under the measured ones (in Carrier and Wei, arXiv:cond-mat/0403409), while its gaps are usually too narrow, and its spin splittings have had only one test against measurement (Sakano et al., arXiv:1205.3005)."}, "notes": ["The bands, and so the gap, were made self-consistent with spin–orbit coupling, with no atom moved.", "The crystal has an inversion, which with time reversal keeps every level twofold, so no band's spins are split.", "Coordinates of k are in the reciprocal axes of the conventional cell.", "The remaining notes are on the crystal's structure and ground state.", "Without spin–orbit coupling, the gap in r²SCAN of a compound of Pb, Bi or Po can be far wider than the real one, as it is in PbTe and Bi₂Te₃.", "With spin–orbit coupling a gap in r²SCAN is usually too narrow, so it needn't be nearer the real one than the gap without."], "structure": {"cell": {"a": 5.232, "c": 14.912}, "sites": [["Bi", "3a", 0, 0, 0], ["Rh", "3b", 0, 0, 0.5], ["F", "18f", -0.0088, 0.3009, 0.5784]], "relaxed_in": "r²SCAN", "starting_structure": "a calculated one from the Alexandria database"}, "values": {"r²SCAN_gap_without_the_coupling_eV": 2.04, "r²SCAN_gap_with_the_coupling_eV": 1.84, "valence_top_at": "zone-boundary point k = (0, 0.5, 1)", "conduction_bottom_at": "zone-boundary point k = (0.5, 0, 0.5)", "valence_spin_splitting_meV": 0, "valence_spin_splitting_coefficient_α_eV_Å": 0, "conduction_spin_splitting_meV": 0, "conduction_spin_splitting_coefficient_α_eV_Å": 0}, "ground_state": {"method": "r²SCAN", "program": "dft", "energy_above_hull_meV_per_atom": 53, "magnetic_order": "none"}, "notes_on_the_results": {"notes": ["Without the coupling, neither edge is a threefold level that lies clear of the other bands, so no split-off energy is given."]}, "run_times": {"this_property": ["r²SCAN+SOC single point with band energies (8 atoms, 98 k-points, with a search for the band edges over many further k-points): 7 s on 16 vCPUs (AMD EPYC)."]}}